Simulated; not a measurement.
{"formula": "ScB2", "space_group": "P6/mmm", "property": "the elastic constants, and the bulk, shear and Young's moduli", "method": {"name": "small strains, starting from the crystal as relaxed in r²SCAN+D4", "program": "our DFT code", "run_in": "r²SCAN+D4", "as_run": ["Our DFT code strained the relaxed crystal, in r²SCAN+D4."], "in_general": "The cell is strained slightly along each independent direction, its atoms are relaxed, and the elastic constants are read from the stresses, in the ground state's own method and magnetic order. The moduli are Hill's means for a dense polycrystal at 0 K. They say how a perfect crystal gives at first, and nothing of when it yields or breaks. Our DFT code, VASP or ABINIT gives the forces and stresses, and our own scripts fit the constants to them. Outside our DFT code they also relax the atoms, and they correct VASP's stress for its cutoff."}, "notes": ["Our DFT code strained the relaxed crystal, in r²SCAN+D4."], "values": {"bulk_modulus_in_GPa": 201, "shear_modulus_in_GPa": 210, "Young's_modulus_in_GPa": 467}, "structure": {"cell": {"a": 3.133, "c": 3.508}, "sites": [["Sc", "1a", 0, 0, 0], ["B", "2d", "1/3", "2/3", 0.5]], "relaxed_in": "r²SCAN+D4", "starting_structure": "a measured one from the Crystallography Open Database"}, "notes_on_the_results": {"notes": ["Elastic constants in GPa (atoms relaxed under strains of about 2%, x along a and y in the plane of a and b): C₁₁ = 526, C₁₂ = 46.9, C₁₃ = 65.8, C₃₃ = 406, C₄₄ = 195.", "A polycrystal, by Hill's mean: bulk modulus 201 GPa, shear modulus 210 GPa, Young's modulus 467 GPa, Poisson's ratio 0.11.", "A scan of these strained cells with the program dftd4 found no sharp step in D4."]}, "run_times": {"this_calculation": ["Our DFT code, r²SCAN+D4 relaxation in a fixed cell for the elastic constants, 5 runs (3 atoms, 11,109 k-points): from 2 s (1 step) to 15 s (3 steps) on 16 vCPUs (AMD EPYC), summing to 36 s.", "dftd4, D4 dispersion coefficients under strain (3 atoms): 1 s on 4 vCPUs (Intel Xeon).", "Together these used 9.7 vCPU-minutes."]}}